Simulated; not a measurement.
{"formula": "Ta4PtC2", "space_group": "Cmcm", "property": "relaxed structure and formation energy", "method": {"name": "r²SCAN", "program": "dft", "known_error": "On alloys and other crystals with few anions or none in our tests, it missed measured formation enthalpies by 0.05 eV per atom and volumes by 1.5% on average. Its competing phases and elements may have used any of our builds. Put on one zero, their energies agreed within 0.13 meV per atom in nine of ten, but about one magnetic run in fifty ended in another state."}, "notes": ["A learned potential took the relaxation's first steps, and DFT finished it. No distortion of lower symmetry was looked for, except any that an order of spins or orbitals brings, so the crystal may be unstable against one.", "The values with spin–orbit coupling rest on a further run, with no atom moved. All the others leave it out.", "The hull is built from a list of measured and predicted phases of these elements, in the same method. Most of those were relaxed by a learned potential and then loosely by DFT, which in a few left the potential's cell as it was.", "In our tests the cohesive energies of 22 transition metals missed by 0.4 eV per atom on average, and a compound carries its elements' errors in proportion.", "The states at the Fermi level are averaged over about 0.1 eV.", "A label such as Ta1 counts that element's sites, in the structure's order.", "The formation energy is relative to bcc Ta, fcc Pt and graphite.", "Our list of phases has no other structure of this formula, so none was compared."], "structure": {"cell": {"a": 3.228, "b": 10.763, "c": 11.298}, "sites": [["Ta", "4a", 0, 0, 0], ["Ta", "4c", 0, 0.4145, 0.25], ["Ta", "8f", 0, 0.2605, 0.6046], ["Pt", "4c", 0, 0.1093, 0.25], ["C", "8f", 0, 0.3673, 0.0612]], "relaxed_in": "r²SCAN", "before_relaxation": {"source": "a calculated one from the Alexandria database", "space_group": "Cmcm", "cell": {"a": 3.229, "b": 10.854, "c": 11.384}, "sites": [["Ta", "4a", 0, 0, 0], ["Ta", "4c", 0, 0.413, 0.25], ["Ta", "8f", 0, 0.2601, 0.6041], ["Pt", "4c", 0, 0.1093, 0.25], ["C", "8f", 0, 0.3674, 0.061]]}}, "values": {"formation_energy_eV_per_atom": -0.677, "energy_above_hull_meV_per_atom": 51, "cohesive_energy_eV_per_atom": 8.21, "band_gap_eV": 0.0, "states_at_fermi_level_per_eV_per_atom": 0.36, "unenhanced_sommerfeld_coefficient_mJ_per_K2_per_mol_of_atoms": 0.86, "density_g_per_cm3": 15.95, "volume_Å3_per_atom": 14.02, "magnetic_order": "none", "formation_energy_with_spin_orbit_eV_per_atom": -0.679, "band_gap_with_spin_orbit_eV": 0.0, "states_at_fermi_level_with_spin_orbit_per_eV_per_atom": 0.35, "dimensions_of_bonding": 3, "is_polar": false, "nearest_neighbours_Å": {"Ta–C": 2.18, "Ta–Pt": 2.65}, "neighbours": {"Ta1": "4 C at 2.26 Å, 12 Ta at 3.04 to 3.38 Å and 2 Pt at 3.06 Å", "Ta2": "2 C at 2.19 Å (153° apart), 3 Pt (2 at 2.65 and 1 at 3.28 Å) and 10 Ta (4 at 2.98, 2 at 3.23 and 4 at 3.38 Å)", "Ta3": "3 C (2 at 2.18 and 1 at 2.20 Å), 2 Pt at 2.70 Å and 10 Ta at 2.87 to 3.29 Å", "Pt": "9 Ta (6 at 2.65 to 2.70 and 3 at 3.06 to 3.28 Å) and 2 Pt at 3.23 Å", "C": "6 Ta at 2.18 to 2.26 Å [CTa₆ octahedron, angles 82 to 99°]"}, "lowest_mixture_of_other_formulas": [{"formula": "Ta2C", "space_group": "P-3m1", "share_of_atoms": 0.536, "formation_energy_eV_per_atom": -0.698, "structure_is_from": "the Materials Project"}, {"formula": "Ta4C3", "space_group": "R-3m", "share_of_atoms": 0.25, "formation_energy_eV_per_atom": -0.715, "structure_is_from": "our own calculations"}, {"formula": "TaPt2", "space_group": "Cmcm", "share_of_atoms": 0.214, "formation_energy_eV_per_atom": -0.817, "structure_is_from": "the Materials Project"}], "energy_above_that_mixture_meV_per_atom": 51}, "notes_on_the_results": {"notes": ["Through its 4 C, Ta1 shares edges with 4 Ta, and corners with 12 Ta (Ta–C–Ta 94 to 175°). Through its 2 C, Ta2 shares corners with 10 Ta (Ta–C–Ta 86 to 162°). Through its 3 C, Ta3 shares edges with 3 Ta, and corners with 9 Ta (Ta–C–Ta 86 to 175°). That count leaves out Pt.", "No lower state came from starting with parallel spins."]}, "run_times": {"relaxation_and_ground_state": ["The learned potential PET-MAD, first guess at the structure, which DFT may not use (14 atoms): 16 s on 4 vCPUs (AMD EPYC).", "r²SCAN single point, 2 runs (14 atoms): 15 s (192 k-points, light settings) and 16 s (48 k-points, spin-polarised) on 4 vCPUs (AMD EPYC).", "r²SCAN single point, 3 runs (14 atoms): from 8 s (192 k-points, spin-polarised, light settings) to 11 s (450 k-points) on 16 vCPUs (AMD EPYC), summing to 29 s.", "r²SCAN relaxation (14 atoms, 192 k-points, 6 steps): 15 s on 16 vCPUs (AMD EPYC).", "r²SCAN single point with band energies (14 atoms, 240 k-points, bands at 223 k-points): 10 s on 16 vCPUs (AMD EPYC).", "r²SCAN single point with density of states (14 atoms, 96 k-points, 768-point k-mesh for the density of states): 10 s on 16 vCPUs (AMD EPYC).", "r²SCAN+SOC single point with density of states (14 atoms, 96 k-points, 768-point k-mesh for the density of states): 27 s on 16 vCPUs (AMD EPYC).", "Together these used 27 vCPU-minutes."]}}